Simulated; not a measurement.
{"material": "amorphous Zn₆₅In₂₅Al₁₀ oxide", "nominal_atomic_percent": {"Al": 4.6, "In": 11.49, "O": 54.02, "Zn": 29.89}, "how_its_cells_were_made": "The learned potential PET-MAD-S 1.6 cooled 6 melts of about 100 atoms (starting temperature 2700 to 3400 K) at 60 to 75 K/ps, with its pressure corrected to DFT's, to 45% of their starting temperature, and then to 300 K in a few ps. VASP, in r²SCAN+rVV10 without spin, then relaxed each glass's atoms and volume at 0 K. Springs kept the hot anions from pairing. So fast a quench leaves more disorder than a real glass has, and the composition may really crystallise or unmix.", "cells": 6, "density": {"method": "The volume that VASP's r²SCAN+rVV10 gave after the learned potential's quench.", "known_error": "It was 4% from the measured density (root mean square) in 45 oxide glasses and dense films.", "g_per_cm3": 5.77}, "thermal_conductivity": {"method": "Calculated by the harmonic theory of Allen and Feldman, in r²SCAN+rVV10 without spin, by our plane-wave PAW DFT code. That relaxed each cell's atoms again at its volume, to 0.003 eV/Å, and found its force constants by perturbation theory, at 500 eV and Γ. They were interpolated to 4×4×4 wavevectors, with the long-ranged forces of the Born charges. A mode's diffusivity sums its couplings to the others by the heat flux, and we gave that sum's delta function a Gaussian's standard deviation of 0.96 to 1 meV, which is four spacings of the lower half of the modes. The modes have Bose–Einstein statistics, and the structure is frozen at every temperature. Anharmonicity, the long free paths of sound waves, any electrons' heat and a film's interfaces are left out.", "known_error": "It usually reads low, and it failed its check on films. For about 55 bulk oxide glasses at room temperature, it gave a median 0.8 of the measured value, and 0.65 to 1.1 for eight in ten. About a quarter of those were measured as diffusivities, which we multiplied by our own heat capacities. For 19 oxide and nitride films the median was 0.8 too, but that range was 0.5 to 1.6, and it predicted the changes between one laboratory's films no better than assuming none. In–Zn and In–Ga–Zn oxides read 0.45 to 0.75, and no oxide of Hf or Zr could be checked. Other temperatures are nearly unchecked, and the cold values can be much lower still, as Si₃N₄'s was at 100 K.", "numerical_tests": "In tests on three to fourteen oxide cells each, other k-points, a higher cutoff or HSE06 moved the value at 300 K by under 2%. Twice the atoms moved Al₂O₃'s by 2%, and SiO₂'s by −1 ± 8%. VASP's force constants, with our own sum, agreed within 3% in two cells.", "cautions": ["Some of these results are doubtful; see the notes after them."], "at_300_k_w_per_m_k": 0.771, "its_standard_error_over_the_cells": 0.01, "by_cell_at_300_k_w_per_m_k": {"1": 0.796, "2": 0.724, "3": 0.755, "4": 0.788, "5": 0.744, "6": 0.819}, "thermal_diffusivity_at_300_k_mm2_per_s": 0.29, "by_temperature_w_per_m_k": {"100 K": 0.451, "150 K": 0.582, "200 K": 0.671, "250 K": 0.73, "300 K": 0.771, "400 K": 0.819, "500 K": 0.845, "600 K": 0.861}, "notes_on_the_results": {"cautions": ["In cell 1, the Bragg reflections are near or over our limit for a glass, so there may be some crystalline order."]}}, "minimum_thermal_conductivity": {"method": "Cahill and Pohl's formula, for comparison, with the speeds of sound from Voigt's averages of VASP's r²SCAN+rVV10 elastic constants. For those a learned potential proposed how the ions follow a strain.", "known_error": "For about 75 oxides and nitrides, the value at 300 K was a median 1.0 times the measured one, and 0.7 to 1.6 for eight in ten. Such cells' Young's moduli average about a fifth under the measured ones, so the speeds are probably a tenth low.", "longitudinal_and_transverse_speeds_km_per_s": [5.22, 2.55], "at_300_k_w_per_m_k": 0.95, "at_high_temperature_w_per_m_k": 1.1}, "thermodynamics": {"method": "Our harmonic sums over the same r²SCAN+rVV10 modes of our DFT code, at constant volume.", "known_error": "They weren't checked against measurements. They leave out anharmonicity, expansion, the glass transition and the configurational entropy.", "heat_capacity_j_per_g_k": {"100 K": 0.212, "150 K": 0.304, "200 K": 0.374, "250 K": 0.425, "300 K": 0.461, "400 K": 0.506, "500 K": 0.531, "600 K": 0.546}, "vibrational_entropy_at_300_k_j_per_k_and_mole_of_atoms": 22.3, "zero_point_energy_mev_per_atom": 61.3}, "vibrations": {"method": "Our sums over the same harmonic r²SCAN+rVV10 modes and Allen–Feldman diffusivities of our DFT code, with the cells pooled. A participation ratio is 1 where all atoms share a mode's energy equally.", "known_error": "They weren't checked against measurements. In four cells of various glasses, VASP's wavenumbers agreed within about 5 cm⁻¹ (root mean square). So small a cell describes the lowest band poorly, and overstates a localised mode's participation ratio.", "columns": ["per cent of the modes", "their mean diffusivity in mm²/s", "per cent of the conductivity at 300 K", "their mean participation ratio at Γ", "per cent of the infrared intensity at Γ, by the Born charges of every cell"], "by_wavenumber_per_cm": {"0 to 50": [1.9, 0.813, 6.6, 0.16, 0.3], "50 to 100": [10.1, 0.428, 18.6, 0.29, 1.2], "100 to 150": [13.3, 0.378, 21.4, 0.33, 1.9], "150 to 200": [9.8, 0.353, 14.3, 0.36, 3.3], "200 to 250": [8.2, 0.262, 8.5, 0.37, 4.8], "250 to 300": [6.5, 0.174, 4.3, 0.32, 7.6], "300 to 350": [6.4, 0.168, 3.8, 0.26, 11.6], "350 to 400": [6.6, 0.207, 4.6, 0.27, 14.8], "400 to 450": [6.9, 0.232, 5.0, 0.27, 15.7], "450 to 500": [7.1, 0.244, 5.0, 0.27, 12.3], "500 to 550": [6.6, 0.215, 3.8, 0.25, 7.2], "550 to 600": [5.6, 0.168, 2.3, 0.2, 4.9], "600 to 650": [4.7, 0.112, 1.1, 0.13, 3.7], "650 to 700": [2.8, 0.078, 0.4, 0.08, 2.6], "700 to 750": [1.5, 0.063, 0.2, 0.06, 2.9], "750 to 800": [1.3, 0.049, 0.1, 0.05, 2.6], "800 to 850": [0.7, 0.057, 0.1, 0.04, 1.9], "850 to 900": [0.1, 0.019, 0.0, 0.03, 0.2], "900 to 950": [0.1, 0.019, 0.0, 0.02, 0.4]}}, "dielectric_response": {"method": "Perturbation theory in r²SCAN+rVV10 by our DFT code, on a shifted 2×2×2 mesh, with the ions' part from the harmonic modes at Γ. One soft mode can dominate that part in a cell, so these are medians over every cell.", "known_error": "These weren't themselves checked against measurements. In 356 oxide cells both constants were a median 2% above those of a method in VASP, whose static constant erred by about 25% against measured oxides. That one was 1.6 to 1.8 times too high for five of nine films with much La or Zr, and only 0.4 to 0.6 of the four highest measured constants, those of Nb₂O₅, SrTa₂O₆, LaLuO₃ and a bismuth borate.", "electronic_dielectric_constant": 4.2, "static_dielectric_constant": 13.5, "mean_born_charges_e": {"Al": 2.71, "In": 3.17, "O": -2.07, "Zn": 2.11}}, "run_times": ["r²SCAN+rVV10 relaxation, perturbation theory with a field and Allen–Feldman sums in our DFT code, 6 runs (98 to 100 atoms): 533 to 713 s each on 16 vCPUs (AMD EPYC)."]}